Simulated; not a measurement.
{"formula": "Sr3LaY2Te6", "space_group": "C2/m", "property": "electric field gradients and quadrupole couplings", "method": {"name": "r²SCAN+rVV10", "program": "dft", "known_error": "In our tests on 74 crystals, 83 quadrupole couplings of various elements lay typically 10% from the measured ones, and within 25% four times in five, though small ones can be far off."}, "notes": ["Spin–orbit coupling is left out, which can move the gradients at and beside Te. In our tests it moved some heavy elements' by next to nothing, and Bi's in Bi₂Se₃ by over half."], "caution": "Some of these results are doubtful; see the notes after them.", "values": {"sites": null}, "structure": {"cell": {"a": 7.811, "b": 13.535, "c": 7.974, "beta": 109.08}, "sites": [["Sr", "2a", 0, 0, 0], ["Sr", "4g", 0, 0.3374, 0], ["La", "2d", 0, 0.5, 0.5], ["Y", "4h", 0, 0.1678, 0.5], ["Te", "4i", 0.2342, 0, 0.7345], ["Te", "8j", 0.2487, 0.1717, 0.262]], "relaxed_in": "r²SCAN+rVV10", "starting_structure": "a calculated one from the Alexandria database"}, "ground_state": {"method": "r²SCAN+rVV10", "program": "dft", "energy_above_hull_meV_per_atom": 44, "magnetic_order": "none"}, "notes_on_the_results": {"notes": ["The gradients are for atoms at rest. Vzz is the tensor's principal value of largest size, in 10²¹ V/m², and η its asymmetry. C_Q is the size of eQVzz/h, for ¹³⁹La, which has spin 7/2 and Q = +206 mb (Stone, IAEA, INDC(NDS)-0833, 2021). A site's number counts its element's sites in the structure's order. None is given as a value, since a gradient at La didn't settle.", "The gradient at La didn't settle, since its Vzz of about +0.32 changes by 0.09 on a coarser mesh of k-points.", "Vzz at other sites: Sr1 −1.86, Sr2 +0.93, Y −0.39, Te1 −4.29, Te2 −4.03.", "At another element's site that isn't called unsure, a coarser mesh of k-points may change the gradient by up to a quarter, or by 0.04 × 10²¹ V/m² where it is small."]}, "run_times": {"this_property": ["r²SCAN+rVV10 single point with electric field gradients, 2 runs (12 atoms): 26 s (240 k-points) and 31 s (8×8×8 k-mesh) on 16 vCPUs."]}}